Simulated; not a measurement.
{"formula": "Rb3Pu2O7", "space_group": "I4/mmm", "property": "magnetic ground state among collinear orders", "method": {"name": "r²SCAN", "program": "dft", "known_error": "On compounds of Ce, Yb and the actinides in our tests, it told rightly whether a magnet has a net moment or is an antiferromagnet in 29 of 41, and gave moments to 30 of 43 that have no magnetic order."}, "notes": ["The moments are spins alone, and a site's is that within a sphere whose radius is about 0.4 of its atom's shortest bond.", "A label such as O2 counts that element's sites, in the structure's order.", "The values with spin–orbit coupling rest on a further run, with no atom moved and the spins started along c. All the others leave it out. A small change in an actinide's spin doesn't show that the coupling matters little.", "A partly filled 5f shell has several states in r²SCAN, and a calculation can end in one that is up to 0.1 eV per atom above the lowest, with another gap and another ranking of the magnetic orders.", "The moments on plutonium are the spins alone, without the orbital moment, which opposes the spin and is usually as large or larger. The real moments on plutonium, and their order, may be quite different, or they may vanish.", "r²SCAN can give a metal moments that are too large, or that the real one lacks, and can choose the wrong order."], "caution": "Some of these results are doubtful; see the notes after them.", "structure": {"cell": {"a": 4.313, "c": 22.429}, "sites": [["Rb", "2a", 0, 0, 0], ["Rb", "4e", 0, 0, 0.1894], ["Pu", "4e", 0, 0, 0.4055], ["O", "2b", 0, 0, 0.5], ["O", "4e", 0, 0, 0.3195], ["O", "8g", 0, 0.5, 0.0941]], "relaxed_in": "r²SCAN", "starting_structure": "a calculated one from the Alexandria database"}, "values": {"magnetic_order": "antiferromagnetic", "kind_of_order_is_decided_in_this_method": true, "net_moment_μB_per_formula_unit": 0.0, "site_moments_μB": {"Pu": [2.38, -2.38], "O2": [0.17, -0.17], "O3": [0.1, -0.1]}, "with_spin_orbit": {"sizes_of_spin_moments_μB": {"Pu": 2.21, "O": {"from": 0.0, "to": 0.14}}}, "without_it_on_the_same_k_points": {"sizes_of_spin_moments_μB": {"Pu": 2.38, "O": {"from": 0.0, "to": 0.16}}}, "list_of_orders_from_another_structure_or_filling": [{"order": "spins opposed in all of the Pu–Pu pairs at 4.23 Å, half at 4.31 Å and half at 7.62 Å", "energy_meV_per_magnetic_atom": -57}, {"order": "spins opposed in none of the Pu–Pu pairs at 4.23 Å, half at 4.31 Å and half at 7.62 Å", "energy_meV_per_magnetic_atom": -25}, {"order": "spins opposed in all of the Pu–Pu pairs at 4.23 Å, none at 4.31 Å and none at 7.62 Å", "energy_meV_per_magnetic_atom": -11.0}, {"order": "the ground state's order (spins opposed in all of the Pu–Pu pairs at 4.23 Å, none at 4.31 Å and all at 7.62 Å)", "energy_meV_per_magnetic_atom": -11.0}, {"order": "spins opposed in all of the Pu–Pu pairs at 4.23 Å, all at 4.31 Å and half at 7.62 Å", "energy_meV_per_magnetic_atom": -5.7}, {"order": "parallel spins", "energy_meV_per_magnetic_atom": 0}]}, "ground_state": {"method": "r²SCAN", "program": "dft", "energy_above_hull_meV_per_atom": 56}, "notes_on_the_results": {"notes": ["By their coarse meshes of k-points, the list's energies can be several meV off.", "Spins are opposed in all of the Pu–Pu pairs at 4.24 Å and in none at 4.31 Å. The spins form alternating (001) layers, 4.2 to 7.0 Å apart. The pairs that O bridges at over 140° are Pu–O–Pu at 4.24 Å (180°), all opposed; and Pu–O–Pu at 4.31 Å (179°), all parallel.", "This is the lowest state found from 13 collinear starts. The list's distances and energies, per Pu, are from rougher runs with fewer k-points, on the structure to which parallel spins first relaxed. With the two compared states relaxed and with the full k-points, this state lies 14.5 meV per Pu below parallel spins. The order that is lowest in the list ends 16.3 meV per Pu above this one. The list leaves out further states, from +0.1 up.", "Parallel spins gain 62 meV per Pu on leaving the crystal's symmetry, under which the electrons share a degenerate level's orbitals equally. That comes from filling some of those orbitals rather than others, together with the distortion, and mostly from the filling if the atoms hardly move. The comparison of the orders allows for it.", "Spin–orbit coupling, which the search of orders leaves out, splits an f shell's levels by itself, so the real crystal may gain nothing by distorting.", "A distortion to a lower symmetry strains the crystal by up to 0.2% and shifts atoms by up to 0.02 Å, which is averaged out in the structure that is given. Before that averaging, Pu has 6 O at 1.93 to 2.17 Å.", "The list is from before parallel spins gained 62 meV per Pu, so its differences hold much of that gain, and aren't couplings of the spins.", "r²SCAN puts the filled 5f levels of plutonium too high and the empty ones too low, which can close a gap. Such salts are usually insulators, so the real crystal may well have a gap."]}}